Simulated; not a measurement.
{"material": "amorphous Al₅₄Hf₃₇Y₉ oxide", "family": "amorphous high-κ oxides", "design": {"base": "Al", "second": "Y", "second_percent": 9, "third": "Hf", "third_percent": 37, "fourth": null, "fourth_percent": 0, "nitrogen": 0}, "nominal_atomic_percent": {"Al": 20.11, "Hf": 13.78, "O": 62.76, "Y": 3.35}, "method": "One cell of this glass, which learned potentials quenched from the melt and DFT then relaxed. One cell's values scatter about the glass's. Springs kept the hot anions from pairing. So fast a quench leaves more disorder than a real glass has, and the composition may really crystallise or unmix. VASP then calculated the cells in r²SCAN+rVV10 at one k-point, without spin. A cell counts as relaxed if no force is over 0.15 eV/Å. A learned potential proposes how the ions follow a strain or a field, and directions in which it slides are pinned. That can leave one cell's modulus a fifth too high. The moduli are Voigt's averages, an upper bound. Neighbours are counted within 1.32 times the cation's usual distance to its three nearest anions, and their means are over the cations. The mean bond length averages each kind of bond's median. The formation energy is from the elements' crystals and molecules, whose runs had their own cutoff and k-meshes, with no correction. The electrons' responses are plain r²SCAN's. The spectrum is of independent electrons on a finer mesh, with the empty bands raised by HSE06's shift. Tauc's line is fitted where α is 30,000 to 200,000 per cm, and no gap is given where it ends well below the cells' lowest transitions. The index is at 633 nm, from ε∞ in a finite field, with that spectrum's dispersion.", "check_against_measurements": {"summary": "Against measurements on dense films and bulk glasses of oxides and oxynitrides, this method's mean error, and its root-mean-square error in a change, were: density 1% low and 5% (45 cases); Young's modulus 18% low and 21% (29 cases); index 1% high and 3% (34 cases); dielectric constant κ 3% low and 37% (76 cases); Tauc gap 13% low and 23% (31 cases, and 1 with no value). Over amorphous materials of all sorts, they were 1% high and 2% for 50 bond lengths, and 1% high and 13% for 53 coordination numbers. No formation energy or thermal conductivity was compared.", "properties": {"density": {"bar": "met", "least_change_taken_as_resolved": "12%"}, "Young's modulus": {"bar": "missed, with an error in a change of 21% (23% among films), against a bar of 11% and 64% for predicting no change", "least_change_taken_as_resolved": "26%"}, "refractive index": {"bar": "missed, with an error in a change of 4.1% among films, against a bar of 3.5% and 19% for predicting no change", "least_change_taken_as_resolved": "7%"}, "dielectric constant κ": {"bar": "missed, with an error in a change of 37% (45% among films), against a bar of 15% and 90% for predicting no change", "least_change_taken_as_resolved": "57%"}, "Tauc gap": {"bar": "missed, with an error in a change of 23%, against a bar of 9% and 39% for predicting no change", "least_change_taken_as_resolved": "26%"}, "mean bond length": {"bar": "missed, with an error in a change of 2.7% among films, against a bar of 2% and 22% for predicting no change", "least_change_taken_as_resolved": "4%"}, "mean coordination number": {"bar": "missed, with an error in a change of 13% (15% among films), against a bar of 10% and 69% for predicting no change", "least_change_taken_as_resolved": "17%"}}}, "atoms_in_the_cell": {"Al": 20, "Hf": 14, "O": 64, "Y": 4}, "density_g_per_cm3": 5.984, "youngs_modulus_gpa": 150.464, "mean_coordination": 5.395, "mean_bond_length_angstrom": 1.997, "formation_energy_ev_per_atom": -3.492, "static_dielectric_constant": 15.957, "refractive_index": 1.864, "tauc_gap_ev": 5.89, "bulk_modulus_gpa": 131.659, "shear_modulus_gpa": 57.45, "electronic_dielectric_constant": 3.397, "hse06_gap_between_levels_at_gamma_ev": 5.61, "failures": [], "structure_from_the_learned_potential": {"cubic_cell_side_angstrom": 10.735, "positions_angstrom": {"Al": [[0.425, 2.598, 4.685], [2.308, 5.162, 0.196], [9.824, 9.474, 1.114], [7.111, 10.468, 1.774], [3.999, 3.068, 7.313], [1.703, 8.127, 4.589], [1.711, 8.747, 9.856], [9.318, 7.382, 3.512], [1.993, 6.661, 7.553], [0.851, 7.69, 1.912], [8.103, 4.68, 7.419], [7.252, 5.826, 4.078], [7.102, 8.522, 4.397], [0.287, 0.675, 9.495], [2.461, 2.062, 0.424], [7.895, 10.371, 9.604], [4.383, 7.384, 0.685], [9.273, 1.841, 6.666], [4.529, 7.325, 3.368], [9.739, 1.561, 1.484]], "Hf": [[4.026, 1.786, 4.246], [7.777, 6.971, 0.648], [8.75, 0.664, 4.1], [8.114, 8.002, 7.42], [4.72, 8.142, 6.317], [5.167, 4.239, 1.702], [1.278, 0.107, 3.409], [5.208, 5.989, 8.873], [6.141, 0.286, 6.841], [5.541, 1.322, 9.922], [10.169, 6.051, 9.267], [0.739, 3.346, 8.269], [6.657, 3.258, 5.191], [3.711, 10.233, 1.449]], "O": [[8.168, 1.081, 2.076], [9.06, 5.595, 3.727], [0.578, 8.763, 0.439], [6.917, 5.173, 1.055], [4.168, 4.481, 8.242], [9.482, 4.183, 8.663], [2.981, 3.685, 0.887], [10.375, 1.009, 5.341], [7.8, 2.943, 6.965], [1.93, 8.877, 2.724], [10.338, 1.467, 8.079], [10.434, 3.305, 6.263], [3.682, 7.125, 7.698], [5.72, 3.111, 0.06], [4.641, 2.591, 2.66], [8.029, 9.449, 0.547], [3.446, 7.694, 4.695], [7.653, 1.365, 9.994], [9.665, 3.144, 0.881], [8.665, 7.993, 5.117], [4.138, 10.046, 6.651], [3.241, 8.709, 0.042], [5.113, 1.791, 7.934], [10.631, 1.823, 3.027], [2.369, 2.354, 7.426], [0.386, 7.193, 3.726], [6.556, 9.158, 6.038], [7.24, 9.981, 3.468], [1.012, 4.733, 9.839], [4.504, 3.326, 5.637], [8.801, 9.612, 8.318], [1.365, 6.101, 1.377], [8.253, 2.548, 4.295], [5.839, 7.203, 4.608], [1.391, 10.174, 8.858], [8.532, 7.346, 9.446], [5.927, 7.289, 10.527], [5.624, 0.104, 0.996], [1.444, 9.768, 5.139], [7.339, 5.132, 5.783], [8.067, 0.539, 6.146], [9.243, 6.255, 7.277], [10.068, 0.32, 0.201], [9.318, 5.628, 0.306], [3.66, 0.942, 10.519], [3.594, 0.011, 3.421], [6.945, 4.95, 8.751], [3.716, 6.06, 10.381], [5.792, 1.267, 5.087], [6.208, 7.301, 7.592], [1.248, 5.095, 7.352], [2.017, 1.688, 4.709], [1.288, 7.292, 6.106], [1.197, 2.111, 9.953], [0.766, 4.193, 4.009], [10.112, 10.106, 2.813], [6.274, 10.345, 8.814], [1.132, 7.335, 8.955], [7.493, 7.333, 2.899], [6.245, 4.488, 3.533], [1.981, 0.784, 1.587], [4.757, 8.522, 2.102], [4.32, 6.081, 2.15], [9.662, 7.747, 1.792]], "Y": [[1.985, 0.227, 6.826], [7.924, 3.654, 10.388], [10.462, 4.676, 2.153], [10.727, 5.555, 5.522]]}}, "structure_relaxed_by_dft": {"cubic_cell_side_angstrom": 10.703, "positions_angstrom": {"Al": [[0.411, 2.589, 4.662], [2.307, 5.145, 0.194], [9.79, 9.436, 1.114], [7.074, 10.43, 1.777], [3.982, 3.071, 7.296], [1.715, 8.092, 4.572], [1.711, 8.715, 9.823], [9.301, 7.379, 3.496], [2.004, 6.628, 7.529], [0.859, 7.671, 1.901], [8.078, 4.668, 7.392], [7.239, 5.816, 4.069], [7.084, 8.498, 4.392], [0.27, 0.658, 9.472], [2.441, 2.048, 0.428], [7.884, 10.343, 9.583], [4.378, 7.362, 0.69], [9.232, 1.83, 6.637], [4.524, 7.297, 3.366], [9.692, 1.566, 1.472]], "Hf": [[4.015, 1.76, 4.244], [7.761, 6.958, 0.644], [8.724, 0.644, 4.09], [8.107, 8.007, 7.395], [4.713, 8.137, 6.301], [5.139, 4.226, 1.696], [1.265, 0.097, 3.408], [5.207, 5.995, 8.844], [6.107, 0.292, 6.826], [5.516, 1.309, 9.898], [10.14, 6.04, 9.227], [0.726, 3.335, 8.252], [6.637, 3.25, 5.168], [3.689, 10.194, 1.447]], "O": [[8.133, 1.075, 2.077], [9.038, 5.591, 3.711], [0.581, 8.744, 0.435], [6.885, 5.164, 1.054], [4.139, 4.494, 8.21], [9.454, 4.168, 8.624], [2.964, 3.667, 0.893], [10.368, 0.986, 5.334], [7.762, 2.928, 6.949], [1.941, 8.851, 2.706], [10.324, 1.444, 8.036], [10.389, 3.291, 6.235], [3.678, 7.13, 7.69], [5.691, 3.097, 0.061], [4.64, 2.57, 2.661], [8.0, 9.417, 0.556], [3.451, 7.681, 4.689], [7.634, 1.365, 9.971], [9.639, 3.143, 0.87], [8.657, 7.986, 5.103], [4.129, 10.044, 6.615], [3.237, 8.67, 0.035], [5.092, 1.797, 7.919], [10.582, 1.785, 3.018], [2.356, 2.357, 7.394], [0.399, 7.174, 3.701], [6.548, 9.135, 6.028], [7.201, 9.956, 3.469], [1.002, 4.711, 9.823], [4.495, 3.307, 5.62], [8.822, 9.613, 8.303], [1.371, 6.092, 1.358], [8.26, 2.541, 4.301], [5.834, 7.175, 4.608], [1.38, 10.138, 8.835], [8.514, 7.345, 9.413], [5.913, 7.284, 10.49], [5.601, 0.093, 0.985], [1.444, 9.723, 5.122], [7.334, 5.12, 5.764], [8.052, 0.519, 6.123], [9.215, 6.241, 7.254], [10.028, 0.313, 0.212], [9.281, 5.612, 0.294], [3.633, 0.929, 10.49], [3.582, 10.7, 3.416], [6.933, 4.95, 8.726], [3.725, 6.025, 10.362], [5.797, 1.265, 5.063], [6.207, 7.289, 7.566], [1.233, 5.078, 7.338], [2.004, 1.686, 4.686], [1.294, 7.256, 6.083], [1.175, 2.097, 9.93], [0.762, 4.174, 3.979], [10.066, 10.031, 2.828], [6.268, 10.305, 8.79], [1.137, 7.303, 8.927], [7.476, 7.327, 2.892], [6.23, 4.48, 3.523], [1.963, 0.782, 1.593], [4.757, 8.497, 2.103], [4.295, 6.066, 2.148], [9.638, 7.706, 1.768]], "Y": [[1.864, 0.26, 6.795], [7.888, 3.652, 10.354], [10.434, 4.679, 2.128], [10.687, 5.536, 5.496]]}}, "run_times": ["melt and quench on the learned potential PET-MAD-S 1.6 (with VASP's single points, to correct its pressure), 6 runs (102 atoms): 5,725 to 5,938 s each on 4 vCPUs (AMD EPYC).", "r²SCAN+rVV10 relaxation in VASP, 6 runs (102 atoms): 375 to 535 s each on 16 vCPUs (AMD EPYC, Intel Xeon).", "r²SCAN response to a field in VASP, 4 runs (102 atoms): 867 to 1,927 s each on 16 vCPUs (AMD EPYC, Intel Xeon).", "r²SCAN+rVV10 force constants in VASP, 4 runs (102 atoms): 543 to 969 s each on 16 vCPUs (AMD EPYC).", "r²SCAN+rVV10 elastic constants in VASP, 6 runs (102 atoms): 667 to 1,782 s each on 16 vCPUs (AMD EPYC, Intel Xeon).", "HSE06 levels in VASP, 4 runs (102 atoms): 126 to 279 s each on 16 vCPUs (AMD EPYC, Intel Xeon).", "r²SCAN optical spectrum in VASP, 4 runs (102 atoms): 544 to 658 s each on 16 vCPUs (AMD EPYC, Intel Xeon)."]}